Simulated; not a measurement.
{"formula": "BaNiCuSb2", "space_group": "I-4m2", "property": "Bader charges", "method": {"name": "r²SCAN, with Bader's analysis of the density", "program": "our DFT code", "known_error": "In our tests on over 100 crystals, our DFT code's and VASP's mean charges of an element differed by 0.01 e in the median, and by about 0.3 e at most, in perchlorates, where our DFT code's match a calculation with all the electrons."}, "notes": ["A Bader charge is not an oxidation state: in a salt it's usually smaller, and in an alloy it also counts how the atoms share the space.", "Our own script averages the atoms' charges, and gives any maximum of the density on a bond between two like atoms of a non-metal or metalloid to those atoms.", "Electrons between the atoms, as in an electride, count as an atom's unless the density has a maximum there.", "The values leave out spin–orbit coupling."], "structure": {"cell": {"a": 4.562, "c": 11.212}, "sites": [["Ba", "2a", 0, 0, 0], ["Ni", "2c", 0, 0.5, 0.25], ["Cu", "2d", 0, 0.5, 0.75], ["Sb", "4e", 0, 0, 0.3586]], "relaxed_in": "r²SCAN", "starting_structure": "a calculated one from the Alexandria database"}, "values": {"mean_charges_e": {"Ba": 1.27, "Ni": -0.21, "Cu": -0.06, "Sb": -0.5}, "mean_basin_volumes_Å3": {"Ba": 26.3, "Ni": 16.5, "Cu": 15.8, "Sb": 29.0}}, "ground_state": {"method": "r²SCAN", "program": "our DFT code", "energy_above_hull_meV_per_atom": 68, "magnetic_order": "none"}, "run_times": {"this_property": ["Our DFT code, r²SCAN single point with Bader charges (5 atoms, 864 k-points): 24 s on 4 vCPUs (AMD EPYC)."]}}